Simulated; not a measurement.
{"formula": "InGaAl2O6", "space_group": "C2/c", "property": "Seebeck coefficient against doping and temperature", "of": {"carriers": "holes"}, "method": {"name": "Boltzmann equation at a constant relaxation time, on r²SCAN's bands with spin–orbit coupling", "program": "The DFT code and BoltzTraP2 26.3.1", "known_error": "In our only tests with gaps over 1 eV in r²SCAN, on three oxides and TiCoSb, whose gaps reach 2.2 eV, it fell short of all 14 measured coefficients, typically by a third."}, "notes": ["BoltzTraP2 interpolated the bands from 156 k-points that symmetry leaves distinct, and misses further points near the edges by about 1 meV.", "Each mass is that of one parabolic band with as many holes and the same conductivity or Seebeck coefficient.", "While one sign of carrier conducts, the coefficient depends on how the relaxation time changes with energy, and not on its length. The second set of values has scattering in proportion to the density of states, which in doped crystals missed measurements by more, nearly always falling short, and sometimes had the wrong sign.", "The highest power factor is sought among the dopings of 10¹⁷ to 10²¹ per cm³ that give the coefficient the carriers' own sign, and leave the Fermi level within 0.5 eV of the gap.", "Doping only moves the Fermi level in the static crystal's bands, which is crude at 10²¹ per cm³. Phonon drag and polarons are left out, and whether the crystal can be so doped or so heated isn't calculated.", "The remaining notes are on the crystal's structure and ground state.", "The gap of an oxide of Zn, Cd, In or tetravalent Sn in r²SCAN is often half the real one."], "caution": "Some of these results are doubtful; see the notes after them.", "values": {"net_doping_per_cm3": [1e+18, 1e+19, 1e+20, 1e+21], "seebeck_coefficient_microvolt_per_K": {"300 K": [628, 430, 241, 87], "600 K": [723, 525, 328, 140], "900 K": [768, 570, 372, 178]}, "seebeck_coefficient_with_scattering_by_density_of_states_microvolt_per_K": {"300 K": [540, 343, 156, 20], "600 K": [653, 455, 259, 81], "900 K": [718, 520, 323, 138]}, "seebeck_coefficient_by_axis_microvolt_per_K": {"best conducting": {"300 K": [620, 423, 233, 75], "600 K": [708, 510, 313, 124], "900 K": [752, 554, 356, 166]}, "second": {"300 K": [661, 463, 274, 117], "600 K": [759, 561, 364, 170], "900 K": [798, 600, 401, 197]}, "third": {"300 K": [587, 389, 199, 73], "600 K": [709, 511, 316, 146], "900 K": [781, 583, 386, 203]}}, "conductivity_over_relaxation_time_1e18_per_ohm_m_s": {"300 K": [0.012, 0.12, 1.1, 7.4], "600 K": [0.0065, 0.065, 0.63, 4.9], "900 K": [0.0043, 0.043, 0.42, 3.6]}, "conductivity_over_relaxation_time_by_axis_1e18_per_ohm_m_s": {"best conducting": {"300 K": [0.027, 0.27, 2.5, 15], "600 K": [0.013, 0.13, 1.3, 9.4], "900 K": [0.008, 0.08, 0.79, 6.5]}, "second": {"300 K": [0.0079, 0.079, 0.77, 6.4], "600 K": [0.0057, 0.057, 0.56, 4.8], "900 K": [0.0044, 0.044, 0.43, 3.8]}, "third": {"300 K": [0.0015, 0.015, 0.13, 0.54], "600 K": [0.00063, 0.0062, 0.059, 0.42], "900 K": [0.00041, 0.0041, 0.04, 0.34]}}, "fermi_level_below_the_valence_band_top_eV": {"300 K": [-0.13, -0.07, 0.0, 0.08], "600 K": [-0.33, -0.21, -0.09, 0.05], "900 K": [-0.55, -0.38, -0.2, 0.0]}, "conductivity_mass_in_electron_masses": {"300 K": [2.3, 2.3, 2.5, 3.8], "600 K": [4.3, 4.4, 4.5, 5.8], "900 K": [6.6, 6.6, 6.7, 7.9]}, "seebeck_mass_in_electron_masses": {"300 K": [2.8, 2.8, 2.9, 3.1], "600 K": [3.0, 3.0, 2.9, 2.8], "900 K": [2.8, 2.8, 2.8, 2.6]}, "highest_power_factor_over_relaxation_time_1e10_W_per_m_K2_s": {"300 K": 7.8, "600 K": 11, "900 K": 11}, "doping_at_that_power_factor_per_cm3": {"300 K": 3e+20, "600 K": 5e+20, "900 K": 8e+20}, "seebeck_coefficient_at_that_power_factor_microvolt_per_K": {"300 K": 161, "600 K": 188, "900 K": 194}, "gap_of_these_bands_eV": 2.49}, "structure": {"cell": {"a": 8.796, "b": 10.137, "c": 5.746, "beta": 115.26}, "sites": [["In", "4e", 0, 0.1039, 0.25], ["Ga", "4e", 0, 0.8022, 0.25], ["Al", "8f", 0.1332, 0.4234, 0.1808], ["O", "8f", 0.109, 0.252, 0.0839], ["O", "8f", 0.1161, 0.4431, 0.4733], ["O", "8f", 0.1305, 0.073, 0.6706]], "relaxed_in": "r²SCAN", "starting_structure": "a calculated one from the Alexandria database"}, "ground_state": {"method": "r²SCAN", "program": "dft", "energy_above_hull_meV_per_atom": 104, "magnetic_order": "none"}, "notes_on_the_results": {"notes": ["The bands have a gap of 2.49 eV, against a gap of 2.48 eV without spin–orbit coupling.", "Within 0.3 eV of their top, the valence bands have maxima at Γ (one valley).", "The values without an axis are for grains of all orientations side by side. In so low a symmetry the axes are the conductivity's principal ones, which are found anew at each doping and temperature. It can conduct under 5% as well along the third as it does at best, so the coefficient there is of little use."]}, "run_times": {"this_property": ["r²SCAN+SOC single point with band energies, 3 runs (20 atoms, 36 k-points): from 21 s (bands at 54 k-points) to 30 s (bands at 88 k-points) on 16 vCPUs (AMD EPYC), summing to 76 s.", "BoltzTraP2, band interpolation and Boltzmann transport (20 atoms, 9 bands, 156 irreducible k-points): 5 s on 4 vCPUs (AMD EPYC).", "BoltzTraP2, band interpolation and search for valleys (20 atoms, 9 bands, 156 irreducible k-points): 3 s on 4 vCPUs (AMD EPYC).", "Together these used 21 vCPU-minutes."]}}